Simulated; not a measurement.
{"formula": "La2Si2O7", "space_group": "P1", "property": "band gap under pressure", "method": {"name": "r²SCAN, from cells of slightly less and more volume with the shape and atoms relaxed, at 0 K", "program": "dft", "known_error": "In our tests of r²SCAN on nine mostly stiff crystals without moments, the gap's dE/d ln V was on average 1.0 eV from the measured one and its dE/dP 7 meV per GPa, though a soft crystal's error per GPa can be many times that."}, "notes": ["The remaining notes are on the crystal's structure and ground state.", "The gap in r²SCAN is typically 20 to 30% too narrow, by our tests."], "caution": "The crystal's structure or ground state is in some doubt; see the notes after the results.", "values": {"gap_slope_with_pressure_meV_per_GPa": 36.2, "gap_slope_with_log_volume_eV": -4.54, "least_direct_gap_slope_with_log_volume_eV": -4.64, "hydrostatic_bulk_modulus_GPa": 126}, "structure": {"cell": {"a": 6.768, "b": 6.952, "c": 6.988, "alpha": 63.68, "beta": 88.03, "gamma": 88.82}, "sites": [["La", "1a", 0, 0, 0], ["La", "1a", 0.0624, 0.5271, 0.481], ["La", "1a", 0.3081, 0.003, 0.4921], ["La", "1a", 0.5745, 0.4412, 0.8538], ["Si", "1a", 0.1111, 0.4818, 0.9661], ["Si", "1a", 0.4614, 0.8725, 0.0539], ["Si", "1a", 0.5766, 0.4371, 0.3561], ["Si", "1a", 0.8082, 0.0183, 0.497], ["O", "1a", 0.0267, 0.6077, 0.0987], ["O", "1a", 0.2397, 0.6227, 0.7421], ["O", "1a", 0.2565, 0.2794, 0.0967], ["O", "1a", 0.3138, 0.9631, 0.857], ["O", "1a", 0.3205, 0.8202, 0.2652], ["O", "1a", 0.3667, 0.3552, 0.4779], ["O", "1a", 0.5556, 0.6257, 0.107], ["O", "1a", 0.6385, 0.0407, 0.01], ["O", "1a", 0.6437, 0.8488, 0.6441], ["O", "1a", 0.6755, 0.2317, 0.3233], ["O", "1a", 0.7085, 0.5079, 0.4982], ["O", "1a", 0.9316, 0.3906, 0.874], ["O", "1a", 0.9541, 0.9165, 0.3747], ["O", "1a", 0.9636, 0.1155, 0.6073]], "relaxed_in": "r²SCAN", "starting_structure": "a guess, made by putting other elements into another crystal's structure, and relaxing or resizing it with learned potentials"}, "ground_state": {"method": "r²SCAN", "program": "dft", "energy_above_hull_meV_per_atom": 18, "band_gap_eV": 4.99, "magnetic_order": "none"}, "notes_on_the_results": {"notes": ["With 2% less and more volume (steps of 0.02 in ln V), and the shape and atoms relaxed, the pressure changes by +2.60 and −2.42 GPa, which is a bulk modulus of 126 GPa. Each 1% of volume changes a by 0.27%, b by 0.38% and c by 0.40%, and the angles too.", "The r²SCAN gap changes by +89 meV when squeezed and by −93 meV when stretched, so dE/d ln V is −4.54 eV and dE/dP is 36.2 meV per GPa.", "The least direct gap changes by +90 meV when squeezed and by −95 meV when stretched, so its dE/d ln V is −4.64 eV and its dE/dP is 37.0 meV per GPa.", "The remaining notes are on the crystal's structure and ground state.", "The crystal lies 18 meV per atom above another structure of this formula, in space group P4_1."]}, "run_times": {"this_property": ["r²SCAN relaxation in a fixed cell, 9 runs (22 atoms, 150 k-points): from 38 s (3 steps) to 67 s (6 steps) on 16 vCPUs (AMD EPYC), summing to 8.4 min.", "r²SCAN single point with band energies, 3 runs (22 atoms, 36 k-points): from 10 s (bands at 38 k-points) to 16 s (bands at 70 k-points) on 16 vCPUs (AMD EPYC), summing to 42 s.", "Together these used 2.4 vCPU-hours."]}}